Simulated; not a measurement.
{"formula": "HgCdTe2", "space_group": "P-4m2", "property": "a calculation that gave no result", "of": {"calculation": "a search for hops in a learned potential", "settings": {"ion": "Te", "by": "interstitial"}}, "method": {"name": "a search for hops in a learned potential, for the crystal as relaxed in r²SCAN+rVV10", "program": "UPET 0.3.1, and the DFT code"}, "notes": ["The remaining notes are on the crystal's structure and ground state.", "The ground state's two gaps alone don't show whether spin–orbit coupling has inverted the bands.", "With spin–orbit coupling a gap in r²SCAN+rVV10 is usually too narrow, unless the bands are inverted, so it needn't be nearer the real one than the gap without."], "caution": "The crystal's structure or ground state is in some doubt; see the notes after the results.", "structure": {"cell": {"a": 4.615, "c": 6.511}, "sites": [["Hg", "1a", 0, 0, 0], ["Cd", "1c", 0.5, 0.5, 0.5], ["Te", "2g", 0, 0.5, 0.2511]], "relaxed_in": "r²SCAN+rVV10", "starting_structure": "an ordered model of a disordered alloy, made by putting other elements into a structure from the Materials Project or the Crystallography Open Database and relaxing it with the learned potential PET-OMat"}, "ground_state": {"method": "r²SCAN+rVV10", "program": "dft", "energy_above_hull_meV_per_atom": 5, "magnetic_order": "none"}, "notes_on_the_results": {"notes": ["No barrier is given for interstitial Te, since the learned potential PET-MAD lets the extra Te bond to another, as a neutral atom would and an ion wouldn't, so it may have missed the ion's own hops. So DFT had no sound path to calculate. The search ran in the learned potential PET-MAD, in a supercell of 64 atoms that repeats every 13.1 Å, with the crystal's lattice held. The interstitial and its saddles were then relaxed again in a cell of 320 atoms (24.4 Å), whose energies are given. The potential has no notion of charge. The interstitial can rest in several forms. Form A is a pair of Te atoms 2.81 Å apart that share one Te site. Form B, which is 0.10 eV higher, is a pair of Te atoms 2.75 Å apart that share one Te site. Form C, which is 0.08 eV higher, is at (0.33, 0.26, 0.04), with 1 Hg at 2.68 Å and 2 Cd at 3.41 to 3.86 Å. Form D, which is 0.18 eV higher, is a pair of Te atoms 2.70 Å apart that share one Te site. Energies are counted from the interstitial's lowest form. The interstitial's lowest hops are one from form A to form A, in which 3 atoms move together, by 1.81, 1.55 and 1.41 Å, with its saddle at 0.06 eV; one from form B to form B, of 1.69 Å along a, at 0.17 eV; one from form A to form B, in which 2 atoms move together, by 2.20 and 0.85 Å, at 0.24 eV; one from form B to form B, of 2.05 Å along a, at 0.25 eV; one from form B to form B, in which 3 atoms move together, by 2.57, 1.45 and 1.45 Å, at 0.25 eV. Of 40 candidate hops, 12 were followed to a saddle. As the potential relaxes them, without DFT, the hops that it followed to a saddle cross the crystal along a, or along a like direction in a separate row at 0.06 eV. That figure doesn't count as a value. Every barrier, place, length and energy here, but the perfect crystal's, comes from structures that the learned potential relaxed and DFT didn't. In the supercell the potential has 0.10 eV for the saddle that limits its own easiest path, and on the same structures, with no atom moved, a second potential, PET-OMat, has 0.03 eV.", "In hindsight, the atoms don't move in step in the hops whose moves are 2.20 and 0.85 Å; and 2.57, 1.45 and 1.45 Å, though they're said to move together. At the top of each path, at least one of them has under a third of the fastest one's pace, for the length of its move.", "The remaining notes are on the crystal's structure and ground state.", "In r²SCAN+rVV10, a gap as narrow as this crystal's is often half the real one, or less."]}, "run_times": {"this_calculation": ["The learned potential PET-MAD, relaxations and nudged elastic bands for an interstitial's hops (65 atoms, at least 12 paths, minima and saddles relaxed again with 321 atoms): 12 min on 16 vCPUs (AMD EPYC)."]}}